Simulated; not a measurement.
{"formula": "Co2Se2BrCl", "space_group": "Pmm2", "property": "magnetic ground state among collinear orders", "method": {"name": "r²SCAN+rVV10", "program": "dft", "known_error": "On oxides and halides that come out as metals without a U in our tests, it told rightly whether a magnet has a net moment or is an antiferromagnet in 25 of 44, and gave moments to 32 of 38 that have no magnetic order. Its competing phases and elements may have used any of our builds. Put on one zero, their energies agreed within 0.13 meV per atom in nine of ten, but about one magnetic run in fifty ended in another state."}, "notes": ["The moments are spins alone, and a site's is that within a sphere whose radius is about 0.4 of its atom's shortest bond.", "A label such as Co1 counts that element's sites, in the structure's order.", "The polarisation is averaged over about 0.1 eV.", "Moments that are too large can reverse the polarisation's sign, as they do in iron.", "In our tests, without rVV10, r²SCAN made most magnetic metals' net moments too large, a few by over half. A weak moment can be several times too large, and even a large one may not be real.", "Without a U, r²SCAN+rVV10 can turn an insulating oxide or halide with moments into a metal."], "caution": "Some of these results are doubtful; see the notes after them.", "values": {"magnetic_order": "ferromagnetic", "kind_of_order_is_decided_in_this_method": false, "net_moment_μB_per_formula_unit": 0.06, "magnetisation_T": 0.006, "site_moments_μB": {"Co1": 0.17, "Se2": -0.03}, "spin_polarisation_at_fermi_level_percent": 49, "list_of_orders": [{"order": "spins opposed in all of the Co1–Co1 pairs at 3.42 Å and all at 7.40 Å", "energy_meV_per_magnetic_atom": -0.2}, {"order": "parallel spins", "energy_meV_per_magnetic_atom": 0}, {"order": "spins opposed in all of the Co1–Co1 pairs at 3.42 Å and none at 7.40 Å", "energy_meV_per_magnetic_atom": 0.2}, {"order": "no moments", "energy_meV_per_magnetic_atom": 2.6}]}, "structure": {"cell": {"a": 3.422, "b": 4.716, "c": 7.397}, "sites": [["Co", "1a", 0, 0, 0], ["Co", "1d", 0.5, 0.5, 0.2804], ["Se", "1b", 0, 0.5, 0.0656], ["Se", "1c", 0.5, 0, 0.2141], ["Br", "1b", 0, 0.5, 0.5058], ["Cl", "1c", 0.5, 0, 0.7947]], "relaxed_in": "r²SCAN+rVV10", "starting_structure": "a calculated one, made by putting other elements into a structure from the Materials Project or the Crystallography Open Database and relaxing it with the learned potential PET-OMat"}, "ground_state": {"method": "r²SCAN+rVV10", "program": "dft", "energy_above_hull_meV_per_atom": 112}, "notes_on_the_results": {"notes": ["By their coarse meshes of k-points, the list's energies can be several meV off.", "The magnetic order is undecided, since the lowest states are too close to rank with confidence. The values are for one of them. The pairs that Se bridges at over 140° are Co–Se–Co at 4.72 Å (157°). DFT often gives a metal weak moments that the real one lacks, so this one's may not be real.", "No state is clearly lower than this one, of those found from 21 collinear starts. The list's distances and energies, per magnetic atom, are from rougher runs with fewer k-points, on the structure relaxed from parallel spins. With the two compared states relaxed and with the full k-points, the best other state lies 0.4 meV per magnetic atom lower. That is so slight that parallel spins are shown by convention. One rougher run, whose opposed spins are slight within the atomic spheres, ended level with parallel spins, and isn't counted among the other states. The atoms that count as magnetic here are half of the Co."]}}